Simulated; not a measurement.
{"formula": "TaSe2", "space_group": "C2/m", "property": "Bader charges", "method": {"name": "r²SCAN+rVV10, with Bader's analysis of the density", "program": "our DFT code", "known_error": "In our tests on over 100 crystals, our DFT code's and VASP's mean charges of an element differed by 0.01 e in the median, and by about 0.3 e at most, in perchlorates, where our DFT code's match a calculation with all the electrons."}, "notes": ["Sites are numbered by element in the order of the structure's list, and are given only where an element's atoms differ by 0.05 e or more.", "A Bader charge is not an oxidation state: in a salt it's usually smaller, and in an alloy it also counts how the atoms share the space.", "Our own script averages the atoms' charges, and gives any maximum of the density on a bond between two like atoms of a non-metal or metalloid to those atoms.", "Electrons between the atoms, as in an electride, count as an atom's unless the density has a maximum there.", "The values leave out spin–orbit coupling."], "values": {"mean_charges_e": {"Ta": 1.68, "Se": -0.84}, "charges_of_unlike_sites_e": {"Ta1": 1.54, "Ta2": 1.75}, "mean_basin_volumes_Å3": {"Ta": 13.5, "Se": 26.3}}, "structure": {"cell": {"a": 13.831, "b": 3.485, "c": 8.798, "beta": 110.4}, "sites": [["Ta", "2a", 0, 0, 0], ["Ta", "4i", 0.3477, 0, 0.6943], ["Se", "4i", 0.017, 0, 0.3079], ["Se", "4i", 0.3009, 0, 0.3688], ["Se", "4i", 0.356, 0, 0.9834]], "relaxed_in": "r²SCAN+rVV10", "starting_structure": "a calculated one from the Alexandria database"}, "ground_state": {"method": "r²SCAN+rVV10", "program": "our DFT code", "energy_above_hull_meV_per_atom": 20, "magnetic_order": "none"}, "notes_on_the_results": {"notes": ["The remaining notes are on the crystal's structure and ground state.", "The crystal lies 20 meV per atom above another structure of this formula, a measured one (COD 2310532) in space group P6_3/mmc."]}, "run_times": {"this_property": ["Our DFT code, r²SCAN+rVV10 single point with Bader charges (9 atoms, 480 k-points): 22 s on 16 vCPUs (Intel Xeon)."]}}